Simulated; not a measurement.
{"formula": "K2Rh2NpS6", "space_group": "C2/m", "property": "Bader charges", "method": {"name": "r²SCAN, with Bader's analysis of the density", "program": "our DFT code", "known_error": "In our tests on over 100 crystals, our DFT code's and VASP's mean charges of an element differed by 0.01 e in the median, and by about 0.3 e at most, in perchlorates, where our DFT code's match a calculation with all the electrons."}, "notes": ["A Bader charge is not an oxidation state: in a salt it's usually smaller, and in an alloy it also counts how the atoms share the space.", "Our own script averages the atoms' charges, and gives any maximum of the density on a bond between two like atoms of a non-metal or metalloid to those atoms.", "The values leave out spin–orbit coupling.", "The remaining notes are on the crystal's structure and ground state.", "A partly filled 5f shell has several states in r²SCAN, and a calculation can end in one that is up to 0.1 eV per atom above the lowest, with another gap and another ranking of the magnetic orders.", "The ground state's moments on neptunium are the spins alone, without the orbital moments that spin–orbit coupling brings. The real moments on neptunium, and their order, may be quite different, or they may vanish.", "r²SCAN puts the filled 5f levels of neptunium too high and the empty ones too low, so the real gap may be much wider than r²SCAN's.", "r²SCAN can choose the wrong magnetic order, or give one to a crystal that really has none."], "caution": "The crystal's structure or ground state is in some doubt; see the notes after the results.", "structure": {"cell": {"a": 6.164, "b": 10.93, "c": 7.802, "beta": 104.31}, "sites": [["K", "4g", 0, 0.1588, 0], ["Rh", "4h", 0, 0.3339, 0.5], ["Np", "2c", 0, 0, 0.5], ["S", "4i", 0.3126, 0, 0.3143], ["S", "8j", 0.2382, 0.184, 0.6822]], "relaxed_in": "r²SCAN", "starting_structure": "a calculated one from the Alexandria database"}, "values": {"mean_charges_e": {"K": 0.82, "Rh": 0.61, "Np": 1.97, "S": -0.8}, "mean_basin_volumes_Å3": {"K": 21.7, "Rh": 14.2, "Np": 18.8, "S": 26.4}}, "ground_state": {"method": "r²SCAN", "program": "our DFT code", "energy_above_hull_meV_per_atom": null, "magnetic_order": "antiferromagnetic", "kind_of_order_is_decided_in_this_method": false}, "notes_on_the_results": {"notes": ["The basins leave out 2% of the cell, where the density is under 0.001 electrons per bohr³.", "The remaining notes are on the crystal's structure and ground state.", "The magnetic order is undecided, since the states that were compared may fill their orbitals differently.", "The gap can differ in other magnetic orders that lie close in energy.", "The f electrons can settle in several states here, and a plain start needn't reach the lowest. So after a first relaxation and search of the magnetic orders, our DFT code searched for it, on coarse settings and with no symmetry imposed. The r²SCAN structure and order were then found again, starting from that search's orbitals. A lower state may still exist, as in a larger cell. The crystal isn't compared with competing phases, since their orbitals weren't searched in that way. The ground state wasn't run with spin–orbit coupling."]}, "run_times": {"this_property": ["Our DFT code, r²SCAN single point with Bader charges (22 atoms, 80 k-points, spin-polarised): 5.7 min on 4 vCPUs (Intel Xeon)."]}}